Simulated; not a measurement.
{"formula": "SmScO3", "space_group": "Pnma", "property": "the elastic constants, and the bulk, shear and Young's moduli", "method": {"name": "small strains, starting from the crystal as relaxed in PBE+D3", "program": "our DFT code", "run_in": "PBE+D3", "as_run": ["Our DFT code strained the relaxed crystal, in PBE+D3."], "in_general": "The cell is strained slightly along each independent direction, its atoms are relaxed, and the elastic constants are read from the stresses, in the ground state's own method and magnetic order. The moduli are Hill's means for a dense polycrystal at 0 K. They say how a perfect crystal gives at first, and nothing of when it yields or breaks. Our DFT code, VASP or ABINIT gives the forces and stresses, and our own scripts fit the constants to them. Outside our DFT code they also relax the atoms, and they correct VASP's stress for its cutoff.", "caveats": ["Our PAW files hold the 4f electrons of Sm in the core, as those of a trivalent ion, so its 4f moments and levels are left out unless a method treats that shell by name."]}, "notes": ["Our DFT code strained the relaxed crystal, in PBE+D3."], "values": {"bulk_modulus_in_GPa": 169, "shear_modulus_in_GPa": 85, "Young's_modulus_in_GPa": 218}, "structure": {"cell": {"a": 5.773, "b": 7.966, "c": 5.511}, "sites": [["Sm", "4c", 0.0602, 0.25, 0.4825], ["Sc", "4a", 0, 0, 0], ["O", "4c", 0.454, 0.25, 0.6173], ["O", "8d", 0.1971, 0.5614, 0.6951]], "relaxed_in": "PBE+D3", "starting_structure": "a measured one from the Crystallography Open Database"}, "notes_on_the_results": {"notes": ["Elastic constants in GPa (atoms relaxed under strains of about 1%, x along a and y in the plane of a and b): C₁₁ = 300, C₁₂ = 115, C₁₃ = 126, C₂₂ = 245, C₂₃ = 109, C₃₃ = 282, C₄₄ = 84.2, C₅₅ = 81.6, C₆₆ = 103.", "A polycrystal, by Hill's mean: bulk modulus 169 GPa, shear modulus 84.9 GPa, Young's modulus 218 GPa, Poisson's ratio 0.28."]}, "run_times": {"this_calculation": ["Our DFT code, PBE+D3 relaxation in a fixed cell for the elastic constants, 6 runs (20 atoms, 72 k-points): from 13 s (4 steps) to 35 s (5 steps) on 16 vCPUs, summing to 1.9 min.", "Our DFT code, PBE+D3 relaxation in a fixed cell for the elastic constants (20 atoms, 72 k-points, 2 steps): 10 s on 4 vCPUs (AMD EPYC).", "Together these used 31 vCPU-minutes."]}}